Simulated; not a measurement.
{"formula": "CsScP2SeS6", "space_group": "C2", "property": "Bader charges", "method": {"name": "r²SCAN+rVV10, with Bader's analysis of the density", "program": "our DFT code", "known_error": "In our tests on over 100 crystals, our DFT code's and VASP's mean charges of an element differed by 0.01 e in the median, and by about 0.3 e at most, in perchlorates, where our DFT code's match a calculation with all the electrons."}, "notes": ["A Bader charge is not an oxidation state: in a salt it's usually smaller, and in an alloy it also counts how the atoms share the space.", "Our own script averages the atoms' charges, and gives any maximum of the density on a bond between two like atoms of a non-metal or metalloid to those atoms.", "The remaining notes are on the crystal's structure and ground state.", "The gap in r²SCAN+rVV10 is typically 20 to 30% too narrow, by our tests."], "values": {"mean_charges_e": {"Cs": 0.85, "Sc": 1.87, "P": 1.47, "Se": -0.29, "S": -0.9}, "mean_basin_volumes_Å3": {"Cs": 37.8, "Sc": 10.3, "P": 10.8, "Se": 29.0, "S": 31.7}}, "structure": {"cell": {"a": 8.87, "b": 9.743, "c": 6.793, "beta": 97.7}, "sites": [["Cs", "2a", 0, 0, 0], ["Sc", "2b", 0, 0.6196, 0.5], ["P", "4c", 0.1994, 0.266, 0.5906], ["Se", "2b", 0, 0.1184, 0.5], ["S", "4c", 0.1285, 0.4297, 0.7348], ["S", "4c", 0.1611, 0.6499, 0.2148], ["S", "4c", 0.1988, 0.7973, 0.6542]], "relaxed_in": "r²SCAN+rVV10", "starting_structure": "a calculated one from the Open Quantum Materials Database"}, "ground_state": {"method": "r²SCAN+rVV10", "program": "our DFT code", "energy_above_hull_meV_per_atom": 0, "magnetic_order": "none"}, "run_times": {"this_property": ["Our DFT code, r²SCAN+rVV10 single point with Bader charges (11 atoms, 150 k-points): 21 s on 16 vCPUs (Intel Xeon)."]}}